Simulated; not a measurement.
{"material": "amorphous Si₅₈H₄₂ at 2.048 g/cm³", "nominal_atomic_percent": {"H": 42.0, "Si": 58.0}, "how_its_cells_were_made": "Learned potentials (NEPs) cooled 6 melts of about 143 atoms (starting temperature 1900 to 2100 K) at 4.2 to 280 K/ps, at the stated density. Of several coolings of each, the amorphous one of lowest energy was annealed by the learned potential PET-MAD. The amorphous ones were 6 from NEP89. VASP, in r²SCAN+rVV10 without spin, then relaxed each glass's atoms at 0 K. Springs hindered gas molecules from forming while it was hot. The density is an input. So fast a quench leaves far more dangling bonds than a real film has, and the composition may really crystallise or unmix.", "cell": "Number 5 of 6. One cell's values scatter about the glass's.", "atoms_in_the_cell": {"H": 60, "Si": 82}, "structure": {"method": "A learned potential's quench, last relaxed in r²SCAN+rVV10 by our DFT code.", "cubic_cell_side_angstrom": 12.421, "positions_angstrom": {"H": [[2.88, 7.94, 5.16], [0.98, 7.25, 12.37], [8.33, 9.69, 5.16], [3.76, 8.67, 2.23], [0.66, 6.32, 2.41], [12.4, 4.8, 4.19], [6.91, 1.03, 9.2], [4.72, 11.77, 4.26], [10.83, 10.38, 5.26], [3.44, 8.17, 8.2], [11.88, 8.03, 2.35], [8.27, 3.05, 6.13], [2.8, 7.67, 10.13], [1.69, 4.23, 5.61], [8.53, 12.32, 10.88], [11.38, 7.38, 0.76], [8.63, 0.54, 7.94], [1.09, 9.67, 5.08], [2.78, 10.81, 5.96], [11.91, 10.48, 7.21], [3.35, 0.11, 1.46], [3.25, 7.19, 0.24], [10.03, 3.57, 4.85], [3.14, 5.38, 11.22], [2.2, 5.83, 4.18], [4.24, 10.97, 2.51], [12.38, 7.34, 9.71], [6.15, 2.3, 5.17], [0.33, 5.81, 6.53], [8.89, 11.73, 4.93], [6.88, 10.94, 3.48], [8.97, 10.88, 2.85], [10.61, 7.79, 7.37], [5.27, 0.96, 6.28], [0.87, 7.26, 5.26], [2.19, 11.54, 3.82], [11.12, 11.85, 3.37], [9.67, 8.52, 1.74], [12.13, 3.31, 8.94], [7.8, 1.04, 6.33], [1.85, 8.13, 3.32], [0.43, 10.33, 2.58], [7.0, 1.52, 11.21], [12.24, 3.44, 6.32], [11.97, 8.66, 6.61], [7.72, 11.18, 8.11], [5.11, 9.63, 3.85], [1.32, 4.83, 0.73], [6.96, 12.15, 1.72], [10.66, 9.5, 8.31], [4.64, 4.89, 3.84], [10.77, 10.8, 1.29], [9.42, 7.72, 9.5], [5.28, 1.42, 1.6], [6.27, 10.77, 5.83], [7.1, 10.16, 1.7], [9.5, 10.98, 7.11], [0.88, 5.26, 10.46], [1.77, 6.98, 7.98], [1.71, 4.61, 8.21]], "Si": [[7.36, 2.39, 12.37], [5.9, 4.09, 11.98], [4.1, 4.23, 0.97], [7.35, 5.55, 10.87], [6.32, 8.57, 8.76], [0.09, 2.31, 9.98], [6.15, 11.59, 4.59], [4.42, 0.58, 7.43], [0.31, 11.45, 7.95], [5.81, 7.14, 1.93], [3.65, 6.4, 1.44], [7.89, 5.96, 2.15], [4.22, 5.39, 6.49], [4.25, 0.95, 0.63], [1.01, 11.95, 12.33], [2.98, 3.55, 5.87], [9.87, 1.35, 8.04], [5.73, 8.29, 3.93], [7.76, 10.29, 9.3], [5.03, 3.68, 3.03], [7.76, 8.33, 5.04], [2.37, 2.16, 9.97], [11.69, 4.78, 6.62], [12.2, 3.71, 3.2], [11.7, 2.78, 12.12], [1.28, 10.19, 1.37], [11.46, 0.31, 9.37], [7.46, 9.8, 0.3], [1.97, 6.69, 2.99], [10.44, 10.68, 2.73], [2.17, 10.68, 9.0], [11.1, 6.13, 0.01], [2.46, 9.05, 10.59], [9.29, 7.04, 3.8], [5.74, 7.07, 10.41], [0.94, 0.72, 6.51], [4.51, 8.79, 7.39], [9.49, 0.38, 12.07], [10.64, 5.05, 8.69], [4.25, 7.48, 5.49], [12.31, 4.54, 1.02], [11.06, 8.55, 3.47], [7.36, 3.93, 3.22], [0.98, 1.62, 0.79], [3.53, 10.02, 1.64], [3.52, 2.22, 4.04], [3.6, 10.86, 7.19], [2.59, 2.01, 7.59], [5.43, 1.15, 9.42], [7.19, 4.23, 8.96], [7.88, 4.33, 5.49], [8.84, 6.23, 0.05], [4.2, 9.92, 11.86], [9.83, 9.17, 9.48], [9.32, 8.52, 0.29], [9.59, 6.73, 7.49], [7.15, 11.45, 11.19], [1.99, 0.46, 4.43], [9.47, 2.64, 11.47], [0.14, 8.54, 5.26], [11.02, 9.39, 11.43], [11.32, 11.65, 11.42], [11.11, 1.14, 6.04], [9.83, 5.58, 5.5], [8.0, 0.73, 1.4], [5.17, 3.45, 9.86], [10.05, 11.49, 5.84], [2.52, 12.32, 10.58], [12.03, 6.01, 10.28], [4.83, 12.13, 11.2], [2.87, 2.64, 12.26], [5.76, 8.32, 12.32], [1.46, 2.18, 2.98], [2.63, 5.79, 8.15], [9.27, 3.25, 9.19], [0.73, 8.69, 12.09], [6.49, 5.32, 7.03], [10.58, 2.37, 4.13], [3.96, 5.52, 9.99], [7.14, 1.2, 5.02], [7.46, 7.42, 7.16], [8.52, 1.92, 3.27]]}}, "density": {"method": "It's an input.", "g_per_cm3": 2.05}, "pressure": {"method": "The static pressure at that density, in r²SCAN+rVV10 by our DFT code.", "known_error": "It was within 1.5 GPa of VASP's in 19 films. It depends on the quench, and isn't a prediction of a deposited film's stress.", "gpa": 6.1}, "thermal_conductivity": {"method": "Calculated by the harmonic theory of Allen and Feldman, in r²SCAN+rVV10 without spin, by our plane-wave PAW DFT code. That relaxed the cell's atoms again at its volume, to 0.003 eV/Å, and found its force constants by perturbation theory, at 500 eV and the k-point (¼, ¼, ¼). They were interpolated to 4×4×4 wavevectors, with the long-ranged forces of the Born charges. A mode's diffusivity sums its couplings to the others by the heat flux, and we gave that sum's delta function a Gaussian's standard deviation of 1.1 meV, which is four spacings of the lower half of the modes. The modes have Bose–Einstein statistics, and the structure is frozen at every temperature. Anharmonicity, the long free paths of sound waves, any electrons' heat and a film's interfaces are left out.", "known_error": "It failed its check, and can read far too low. For 17 films of silicon nitride, silicon and carbon at room temperature, it gave a median 0.7 of the measured value, and 0.4 to 1.0 for eight in ten. It told them apart no better than one constant does. Hydrogenated silicon came out at a third of the measured value, and a bulk diamond-like carbon at under a tenth. Three carbon films read 0.8 to 1.5 at room temperature, and 0.4 to 0.9 at 100 K.", "at_300_k_w_per_m_k": 0.531, "along_x_y_and_z_at_300_k_w_per_m_k": [0.54, 0.487, 0.568], "by_temperature_w_per_m_k": {"100 K": 0.323, "150 K": 0.41, "200 K": 0.466, "250 K": 0.505, "300 K": 0.531, "400 K": 0.564, "500 K": 0.581, "600 K": 0.592}}, "dielectric_response": {"method": "Perturbation theory in r²SCAN+rVV10 by our DFT code, on a shifted 2×2×2 mesh, with the ions' part from the harmonic modes at Γ. One soft mode can dominate that part in a cell.", "known_error": "These weren't checked against measurements, and defect levels in a quenched cell's gap can inflate them. In 16 cells the electronic constant was a median 7% above that of a method in VASP, and the static one 11%.", "electronic_dielectric_constant": 9.92, "static_dielectric_constant": 11.6, "mean_born_charges_e": {"H": -0.6, "Si": 0.44}}, "run_times": ["r²SCAN+rVV10 relaxation, perturbation theory with a field and Allen–Feldman sums in our DFT code (142 atoms): 2,328 s on 16 vCPUs (AMD EPYC)."]}